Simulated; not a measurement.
{"formula": "Ba3Zn2Al2", "space_group": "Pbcm", "property": "Bader charges", "method": {"name": "r²SCAN, with Bader's analysis of the density", "program": "our DFT code", "known_error": "In our tests on over 100 crystals, our DFT code's and VASP's mean charges of an element differed by 0.01 e in the median, and by about 0.3 e at most, in perchlorates, where our DFT code's match a calculation with all the electrons."}, "notes": ["Sites are numbered by element in the order of the structure's list, and are given only where an element's atoms differ by 0.05 e or more.", "A Bader charge is not an oxidation state: in a salt it's usually smaller, and in an alloy it also counts how the atoms share the space.", "Our own script averages the atoms' charges, and gives any maximum of the density on a bond between two like atoms of a non-metal or metalloid to those atoms.", "Electrons between the atoms, as in an electride, count as an atom's unless the density has a maximum there."], "caution": "The crystal's structure or ground state is in some doubt; see the notes after the results.", "values": {"mean_charges_e": {"Ba": 1.03, "Zn": -0.82, "Al": -0.73}, "charges_of_unlike_sites_e": {"Al1": -0.51, "Al2": -0.94}, "mean_basin_volumes_Å3": {"Ba": 31.7, "Zn": 28.0, "Al": 33.7}}, "structure": {"cell": {"a": 6.625, "b": 8.969, "c": 14.706}, "sites": [["Ba", "4d", 0.1693, 0.2375, 0.25], ["Ba", "8e", 0.3805, 0.6165, 0.6007], ["Zn", "8e", 0.1042, 0.5325, 0.0872], ["Al", "4c", 0.1106, 0.25, 0], ["Al", "4d", 0.3016, 0.594, 0.25]], "relaxed_in": "r²SCAN", "starting_structure": "a calculated one from the Alexandria database"}, "ground_state": {"method": "r²SCAN", "program": "our DFT code", "energy_above_hull_meV_per_atom": 79, "magnetic_order": "ferromagnetic", "kind_of_order_is_decided_in_this_method": false}, "notes_on_the_results": {"notes": ["The remaining notes are on the crystal's structure and ground state.", "The magnetic order is undecided, since the lowest states are too close to rank with confidence. DFT often gives a metal weak moments that the real one lacks, so this one's may not be real."]}, "run_times": {"this_property": ["Our DFT code, r²SCAN single point with Bader charges (28 atoms, 120 k-points, spin-polarised): 3.4 min on 16 vCPUs (Intel Xeon)."]}}